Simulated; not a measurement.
{"material": "amorphous SiO₂/largely crystalline HfO₂ with an oxide layer of 50% Sr and 50% Ta", "family": "dipole layers between amorphous silica and largely crystalline hafnia", "design": {"dopant": "Ta", "codopant": "Sr", "share": 50}, "added_cations_1e14_per_cm2": {"Sr": 3.63, "Ta": 3.63}, "method": "Learned potentials made this structure. NEP89 quenched the two films, and PET-MAD relaxed them, and then, with every mass set to 25 u, melted the middle of the stack at 5000 K, held it at 3200 K for 4.5 ps, cooled it to 1400 K in 9 ps and then to 100 K, and relaxed it. r²SCAN at 500 eV (PAW, Γ point, dipole correction) then relaxed it for up to 12 steps, towards 0.12 eV/Å. Atoms tagged 0 stayed where the potentials put them, and those tagged 2 moved as one body. The undoped stacks' and crystalline oxides' values were calculated beforehand in the DFT code, with the same PAW files. A threshold shift is the vacuum step of a blank, which is the same stack with a layer of HfO₂, less this stack's.", "check_against_measurements": "This method missed its check: for six elements, differences between mean shifts were 0.32 V off, where 0.25 was allowed and predicting no change gives 0.44. That supports a large change's direction, and not its size. The other quantities are unchecked. Measured with Sr alone, in other stacks: the most negative of five caps of unknown dose (Kirsch et al., Applied Physics Letters, 2008), whose shifts were 0.25 to 0.6 V in size (Sivasubramani et al., VLSI Symposium 2007).", "limits": "There is no silicon channel, gate metal or fixed charge, and the layer was put at the interface by hand. The potentials have no explicit long-range electrostatics. PET-MAD's energies favour large dipoles more than r²SCAN's do, so it probably exaggerates differences between layers. The slab's free faces can set its gap. The melt's height is fixed by an assumed volume for each oxide, which the added thickness mostly repeats.", "note": "This is one small glass. Its step scatters from glass to glass by 0.6 to 1.2 V, depending on the layer, so only the mean of many is a prediction. A state's shares are as the DFT code divides it among the atoms, and another division would give other shares.", "zero_of_the_shifts": "The blank only adds HfO₂ to HfO₂, which should shift nothing, yet its vacuum step lies 0.26 ± 0.05 V from that of the stack with no layer, for an unknown cause. So the zero of these shifts is unsure by about that much, and those from the blank were mostly more negative than the measured ones.", "threshold_shift_of_all_cells_V": {"mean": -0.627, "standard_error": 0.074, "cells": 128, "mean_from_the_stack_with_no_layer": -0.362}, "r2SCAN": {"vacuum_step_hafnia_less_silica_eV": -0.718, "slab_gap_eV": 4.104, "highest_filled_state_shares": {"O": 0.95, "Si": 0.0, "Hf": 0.02, "Ta": 0.01, "Sr": 0.02}, "lowest_empty_state_shares": {"O": 0.34, "Si": 0.02, "Hf": 0.07, "Ta": 0.57, "Sr": 0.01}, "threshold_shift_V": -0.909, "largest_force_left_eV_per_angstrom": 0.542, "dopants": {"Sr": {"effective_coordination_number": 5.09, "oxygen_bond_angstrom": 2.496, "share_of_its_oxygens_on_Si": 0.3, "share_of_its_oxygens_on_Hf": 0.45}, "Ta": {"effective_coordination_number": 4.78, "oxygen_bond_angstrom": 1.923, "share_of_its_oxygens_on_Si": 0.32, "share_of_its_oxygens_on_Hf": 0.37}}, "Si_O_Si_bridges": 44, "oxygens_on_one_Si": 8, "O_O_bonds": 0}, "structure_from_the_learned_potentials": {"cell_angstrom": [10.5, 10.5, 30.0], "elements": "O O O Si O Si Si Si O O O O O O Si O Si Si O O O O O O Si O Si O O Si Si Si O Si O O O Si Si O O O O O O O O Si O O O Si O Si O O O O O O Si O Si O Si O Si O Si O Si O O O O O O O Hf O O O O O O Hf Hf Hf O Hf O Hf O O Hf O O O O O O O O O O Hf O O Hf O O O O Hf O Hf Hf O O O O Hf O Hf O O Hf O O O Hf Hf O O Hf Hf Hf Hf O Hf Hf O O Hf O O O Ta Sr Ta Sr O Ta Ta O Sr O O O O O O Sr O O O", "tags": "1010001111111110011110001100010101011111001110111010111000000010011100001121121121221222111112221212112112221122111122222121122111112122222122211111111111111111111111", "positions_angstrom": [[4.204, 6.203, 10.773], [4.009, 0.845, 6.028], [2.033, 3.072, 12.042], [4.506, 9.771, 6.143], [3.148, 3.468, 6.495], [2.521, 4.906, 7.092], [3.265, 5.077, 10.047], [9.312, 2.954, 9.48], [6.205, 1.182, 13.104], [8.612, 8.751, 10.147], [9.829, 5.448, 15.135], [0.474, 0.663, 15.037], [1.728, 5.128, 10.534], [8.478, 7.872, 20.641], [5.912, 2.736, 13.575], [4.399, 2.02, 8.388], [7.486, 9.611, 6.334], [4.55, 2.232, 9.964], [4.309, 2.883, 13.321], [3.803, 1.278, 11.128], [2.741, 1.512, 15.981], [7.993, 0.663, 6.193], [10.472, 0.589, 6.577], [8.596, 8.468, 5.92], [7.24, 0.049, 13.633], [6.597, 7.254, 11.442], [9.773, 7.464, 6.476], [3.448, 8.718, 5.432], [9.188, 4.302, 8.605], [3.2, 2.092, 12.443], [3.411, 1.947, 7.09], [7.857, 8.281, 11.534], [0.634, 7.739, 5.586], [0.919, 3.895, 11.247], [2.069, 1.305, 7.749], [6.705, 10.034, 15.059], [9.026, 7.54, 12.379], [1.724, 1.643, 14.784], [0.124, 7.888, 12.325], [8.393, 3.167, 10.765], [2.666, 6.396, 6.384], [0.243, 10.16, 8.973], [1.234, 3.21, 14.674], [3.924, 3.657, 10.406], [10.464, 4.43, 12.419], [9.349, 5.873, 6.403], [5.699, 9.78, 10.059], [9.997, 10.123, 14.335], [0.513, 8.143, 10.73], [8.902, 1.745, 8.471], [6.096, 2.348, 10.332], [9.834, 4.478, 7.117], [0.975, 6.762, 13.078], [6.874, 3.62, 10.96], [0.303, 2.9, 10.121], [1.863, 9.152, 7.272], [10.144, 7.732, 8.053], [6.03, 9.548, 5.561], [9.42, 3.087, 6.311], [0.948, 4.583, 7.266], [9.185, 1.55, 6.871], [3.348, 5.159, 8.449], [5.776, 6.427, 10.321], [7.209, 9.273, 7.897], [2.166, 7.961, 6.157], [6.498, 4.989, 10.153], [10.118, 8.686, 9.436], [7.144, 9.417, 12.466], [1.078, 0.036, 7.633], [4.611, 9.432, 7.741], [5.838, 8.989, 8.695], [5.655, 7.423, 9.084], [3.508, 9.666, 18.747], [3.448, 5.879, 18.805], [1.742, 4.312, 24.516], [6.196, 2.583, 19.066], [8.716, 6.147, 18.806], [4.181, 0.803, 24.566], [9.992, 0.78, 19.226], [0.849, 2.584, 18.749], [1.777, 2.565, 22.559], [0.713, 9.51, 18.949], [1.741, 0.812, 24.512], [6.994, 7.806, 24.517], [0.644, 0.844, 20.855], [5.619, 4.306, 23.043], [0.37, 4.308, 23.04], [8.287, 6.055, 24.14], [0.6, 4.298, 20.815], [7.47, 2.502, 20.561], [7.839, 1.026, 17.105], [2.074, 5.997, 20.38], [5.969, 6.123, 18.91], [4.184, 4.305, 24.567], [5.618, 0.804, 23.044], [9.432, 0.808, 24.568], [3.189, 7.786, 20.443], [1.779, 9.556, 22.558], [5.232, 1.179, 17.248], [9.434, 4.307, 24.566], [8.796, 9.453, 18.511], [0.673, 7.76, 20.9], [9.75, 2.56, 22.75], [3.59, 2.624, 18.958], [8.03, 3.805, 17.356], [8.285, 9.555, 24.142], [9.755, 9.56, 22.753], [4.502, 2.555, 22.753], [7.22, 9.497, 20.443], [6.98, 8.088, 16.9], [7.029, 6.057, 22.557], [9.753, 6.057, 22.747], [5.98, 9.531, 18.891], [4.761, 4.357, 19.27], [5.889, 7.812, 20.868], [9.788, 4.352, 19.166], [8.284, 2.557, 24.143], [4.504, 9.554, 22.75], [7.03, 9.551, 22.559], [6.993, 4.309, 24.513], [1.743, 7.806, 24.51], [4.718, 0.822, 19.182], [1.78, 6.054, 22.554], [9.984, 7.761, 19.281], [8.424, 4.398, 20.654], [4.504, 6.054, 22.75], [0.368, 0.81, 23.043], [5.947, 0.783, 20.898], [3.166, 0.813, 20.652], [5.944, 4.362, 20.928], [2.146, 9.565, 20.378], [2.082, 2.584, 20.401], [9.435, 7.805, 24.563], [8.486, 0.594, 20.597], [0.37, 7.806, 23.038], [5.622, 7.804, 23.043], [3.034, 6.054, 24.139], [3.034, 2.556, 24.142], [4.184, 7.804, 24.567], [7.286, 6.128, 20.419], [3.035, 9.553, 24.141], [7.027, 2.555, 22.56], [6.99, 0.805, 24.513], [4.615, 7.776, 18.949], [5.388, 5.974, 14.822], [3.175, 4.308, 20.742], [2.508, 1.009, 13.432], [0.713, 5.09, 14.114], [2.672, 3.669, 16.888], [3.884, 6.848, 15.21], [7.385, 5.829, 16.248], [0.688, 6.054, 18.865], [6.584, 2.656, 17.018], [7.879, 9.635, 16.716], [0.267, 9.275, 13.19], [4.133, 10.063, 16.007], [8.974, 2.495, 19.225], [8.786, 0.497, 13.683], [5.185, 4.028, 17.225], [9.345, 9.227, 15.544], [2.355, 5.632, 15.138], [6.615, 3.775, 12.546], [4.504, 9.365, 11.937], [4.122, 7.677, 16.884], [6.44, 2.908, 15.067], [3.814, 8.336, 14.125]]}, "structure_after_r2SCAN": {"cell_angstrom": [10.5, 10.5, 30.0], "elements": "O O O Si O Si Si Si O O O O O O Si O Si Si O O O O O O Si O Si O O Si Si Si O Si O O O Si Si O O O O O O O O Si O O O Si O Si O O O O O O Si O Si O Si O Si O Si O Si O O O O O O O Hf O O O O O O Hf Hf Hf O Hf O Hf O O Hf O O O O O O O O O O Hf O O Hf O O O O Hf O Hf Hf O O O O Hf O Hf O O Hf O O O Hf Hf O O Hf Hf Hf Hf O Hf Hf O O Hf O O O Ta Sr Ta Sr O Ta Ta O Sr O O O O O O Sr O O O", "tags": "1010001111111110011110001100010101011111001110111010111000000010011100001121121121221222111112221212112112221122111122222121122111112122222122211111111111111111111111", "positions_angstrom": [[4.335, 6.117, 10.773], [4.009, 0.845, 6.028], [2.076, 2.804, 11.951], [4.506, 9.771, 6.143], [3.148, 3.468, 6.495], [2.521, 4.906, 7.092], [3.37, 5.008, 10.053], [9.364, 2.95, 9.473], [6.386, 1.191, 12.98], [8.672, 8.724, 10.168], [10.449, 5.674, 15.234], [0.477, 0.845, 14.841], [1.867, 5.037, 10.617], [9.445, 8.27, 20.394], [6.045, 2.748, 13.375], [4.399, 2.02, 8.388], [7.486, 9.611, 6.334], [4.64, 2.16, 9.954], [4.412, 2.833, 13.312], [3.961, 1.209, 11.148], [2.711, 1.377, 16.105], [7.993, 0.663, 6.193], [10.472, 0.589, 6.577], [8.596, 8.468, 5.92], [7.366, 0.009, 13.538], [6.8, 7.098, 11.362], [9.773, 7.464, 6.476], [3.448, 8.718, 5.432], [9.188, 4.302, 8.605], [3.314, 1.986, 12.466], [3.411, 1.947, 7.09], [7.964, 8.208, 11.561], [0.634, 7.739, 5.586], [1.02, 3.807, 11.292], [2.069, 1.305, 7.749], [6.945, 10.116, 15.031], [9.184, 7.554, 12.418], [1.85, 1.641, 14.819], [0.29, 7.888, 12.298], [8.46, 3.179, 10.764], [2.666, 6.396, 6.384], [0.243, 10.16, 8.973], [1.67, 3.262, 14.65], [4.037, 3.593, 10.409], [10.692, 4.388, 12.531], [9.349, 5.873, 6.403], [5.727, 9.809, 10.03], [10.132, 10.138, 14.234], [0.603, 8.14, 10.682], [8.902, 1.745, 8.471], [6.216, 2.294, 10.159], [9.834, 4.478, 7.117], [1.246, 6.775, 12.936], [6.922, 3.614, 10.761], [0.351, 2.92, 10.099], [1.863, 9.152, 7.272], [10.144, 7.732, 8.053], [6.03, 9.548, 5.561], [9.42, 3.087, 6.311], [0.948, 4.583, 7.266], [9.185, 1.55, 6.871], [3.348, 5.159, 8.449], [5.883, 6.372, 10.257], [7.209, 9.273, 7.897], [2.166, 7.961, 6.157], [6.564, 4.948, 9.897], [10.153, 8.679, 9.439], [7.144, 9.292, 12.459], [1.078, 0.036, 7.633], [4.611, 9.432, 7.741], [5.838, 8.989, 8.695], [5.655, 7.423, 9.084], [4.535, 9.963, 18.54], [4.401, 6.283, 18.65], [2.723, 4.727, 24.264], [7.028, 2.923, 18.729], [9.644, 6.506, 18.545], [5.162, 1.218, 24.314], [10.967, 1.267, 18.954], [1.724, 3.057, 18.563], [2.758, 2.981, 22.307], [1.604, 9.945, 18.725], [2.722, 1.227, 24.26], [7.975, 8.222, 24.265], [1.567, 1.318, 20.603], [6.6, 4.722, 22.791], [1.352, 4.724, 22.788], [9.268, 6.47, 23.888], [1.559, 4.704, 20.615], [8.35, 2.911, 20.24], [8.3, 1.342, 16.651], [3.028, 6.438, 20.177], [6.916, 6.361, 18.677], [5.165, 4.72, 24.315], [6.6, 1.22, 22.792], [10.413, 1.223, 24.316], [4.145, 8.172, 20.25], [2.76, 9.972, 22.306], [5.581, 1.617, 16.938], [10.416, 4.722, 24.314], [9.606, 9.783, 18.223], [1.626, 8.196, 20.64], [10.731, 2.975, 22.498], [4.428, 3.031, 18.785], [8.6, 4.11, 16.687], [9.266, 9.97, 23.89], [10.736, 9.975, 22.501], [5.483, 2.97, 22.501], [8.201, 9.949, 20.19], [7.105, 8.42, 17.099], [8.01, 6.473, 22.305], [10.734, 6.473, 22.495], [7.105, 10.372, 18.557], [5.634, 4.709, 19.061], [6.874, 8.271, 20.474], [10.802, 4.742, 19.007], [9.265, 2.972, 23.891], [5.485, 9.969, 22.498], [8.011, 9.967, 22.307], [7.974, 4.724, 24.261], [2.724, 8.221, 24.258], [5.574, 1.247, 18.947], [2.761, 6.469, 22.302], [10.9, 8.174, 19.012], [9.396, 4.772, 20.42], [5.485, 6.47, 22.498], [1.349, 1.226, 22.791], [6.893, 1.226, 20.679], [4.078, 1.177, 20.403], [6.92, 4.688, 20.668], [3.094, 9.908, 20.133], [3.001, 2.996, 20.212], [10.416, 8.22, 24.311], [9.458, 1.059, 20.302], [1.352, 8.221, 22.786], [6.603, 8.22, 22.791], [4.016, 6.469, 23.887], [4.015, 2.972, 23.889], [5.165, 8.219, 24.315], [8.248, 6.512, 20.154], [4.016, 9.969, 23.889], [8.008, 2.971, 22.308], [7.972, 1.221, 24.261], [5.539, 8.023, 18.585], [5.977, 6.339, 14.71], [4.118, 4.724, 20.563], [2.725, 0.933, 13.54], [1.166, 5.158, 14.096], [3.597, 3.515, 16.537], [4.371, 7.001, 15.078], [8.051, 6.316, 16.128], [1.624, 6.467, 18.671], [7.175, 3.018, 16.642], [8.154, 9.971, 16.774], [0.497, 9.26, 13.17], [4.433, 10.25, 15.948], [9.787, 2.945, 18.772], [8.93, 0.366, 13.412], [5.851, 4.434, 16.993], [9.515, 9.285, 15.479], [2.913, 5.69, 14.929], [6.529, 3.846, 12.296], [4.489, 9.285, 11.848], [4.499, 7.89, 16.712], [6.707, 3.081, 14.769], [4.124, 8.483, 14.031]]}, "run_times": ["melt and quench of 2 cells with the learned potential PET-MAD, 64 runs (166 atoms): 3,141 to 6,192 s each on 4 vCPUs (AMD EPYC).", "r²SCAN relaxation, 128 runs (166 atoms): 117 to 1,399 s each on 16 vCPUs (AMD EPYC, Intel Xeon).", "HSE06 single point, 4 runs (166 atoms): 472 to 750 s each on 16 vCPUs (AMD EPYC, Intel Xeon)."]}